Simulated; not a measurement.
{"formula": "FeNiRhCu", "space_group": "F-43m", "property": "relaxed structure and formation energy", "method": {"name": "r²SCAN", "program": "dft", "known_error": "On magnetic metals in our tests, it missed measured formation enthalpies by 0.08 eV per atom and volumes by 2% on average. Its competing phases and elements may have used any of our builds. Put on one zero, their energies agreed within 0.13 meV per atom in nine of ten, but about one magnetic run in fifty ended in another state."}, "notes": ["A learned potential took the relaxation's first steps, and DFT finished it. No distortion of lower symmetry was looked for, except any that an order of spins or orbitals brings, so the crystal may be unstable against one.", "The hull is built from a list of measured and predicted phases of these elements, in the same method. Most of those were relaxed by a learned potential and then loosely by DFT, which in a few left the potential's cell as it was.", "In our tests the cohesive energies of 22 transition metals missed by 0.4 eV per atom on average, and a compound carries its elements' errors in proportion.", "The states at the Fermi level are averaged over about 0.1 eV.", "Our list of phases has no other structure of this formula, so none was compared.", "r²SCAN puts the magnetic metals Cr, Fe and Co too low in energy beside many of their compounds, so one that has been made can seem unstable, most of all where that element is among its competing phases. In our tests, the formation energies of CoSb, Co₂P, Zr₂Co, HfCo₂, FeGe, FeSi and Cr₃Si lay about 0.1 to 0.2 eV per atom above measured ones, but those of Pt's alloys with Cr or Fe (CrPt₃, FePt, FePt₃ and Fe₃Pt) lay about as far below.", "r²SCAN can give a metal moments that are too large, or that the real one lacks, and can choose the wrong order."], "structure": {"cell": {"a": 5.791}, "sites": [["Fe", "4a", 0, 0, 0], ["Ni", "4c", 0.25, 0.25, 0.25], ["Rh", "4d", 0.75, 0.75, 0.75], ["Cu", "4b", 0.5, 0.5, 0.5]], "relaxed_in": "r²SCAN", "before_relaxation": {"source": "a calculated one from the Alexandria database", "space_group": "F-43m", "cell": {"a": 5.85}, "sites": [["Fe", "4a", 0, 0, 0], ["Ni", "4c", 0.25, 0.25, 0.25], ["Rh", "4d", 0.75, 0.75, 0.75], ["Cu", "4b", 0.5, 0.5, 0.5]]}}, "values": {"formation_energy_eV_per_atom": -0.076, "energy_above_hull_meV_per_atom": 61, "cohesive_energy_eV_per_atom": 4.74, "band_gap_eV": 0.0, "states_at_fermi_level_per_eV_per_atom": 0.33, "unenhanced_sommerfeld_coefficient_mJ_per_K2_per_mol_of_atoms": 0.79, "density_g_per_cm3": 9.61, "volume_Å3_per_atom": 12.14, "magnetic_order": "ferromagnetic", "kind_of_order_is_decided_in_this_method": true, "net_moment_μB_per_formula_unit": 4.44, "dimensions_of_bonding": 3, "is_polar": false, "nearest_neighbours_Å": {"Fe–Ni": 2.51, "Fe–Rh": 2.51, "Ni–Cu": 2.51}, "neighbours": {"Fe": "4 Ni at 2.51 Å, 4 Rh at 2.51 Å and 6 Cu at 2.90 Å", "Ni": "4 Cu at 2.51 Å, 4 Fe at 2.51 Å and 6 Rh at 2.90 Å", "Rh": "4 Fe at 2.51 Å, 4 Cu at 2.51 Å and 6 Ni at 2.90 Å", "Cu": "4 Ni at 2.51 Å, 4 Rh at 2.51 Å and 6 Fe at 2.90 Å"}, "lowest_mixture_of_other_formulas": [{"formula": "Fe3Rh4Cu", "space_group": "R-3m", "share_of_atoms": 0.4, "formation_energy_eV_per_atom": -0.207, "structure_is_by_analogy": true}, {"formula": "Fe2Ni5Rh", "space_group": "Pbam", "share_of_atoms": 0.4, "formation_energy_eV_per_atom": -0.136, "structure_is_from": "Alexandria"}, {"formula": "Cu", "share_of_atoms": 0.2}], "energy_above_that_mixture_meV_per_atom": 61}, "notes_on_the_results": {"notes": ["The formation energy is relative to ferromagnetic bcc Fe, ferromagnetic fcc Ni, fcc Rh and fcc Cu."]}, "run_times": {"relaxation_and_ground_state": ["The learned potential PET-OMat, first guess at the structure, which DFT may not use (4 atoms): 10 s on 4 vCPUs (AMD EPYC).", "r²SCAN single point, 10 runs: from 6 s (4 atoms, 6×6×6 k-mesh, spin-polarised) to 48 s (16 atoms, 216 k-points, spin-polarised, light settings) on 4 vCPUs (AMD EPYC), summing to 2.5 min.", "r²SCAN single point (16 atoms, 256 k-points, spin-polarised, light settings): 17 s on 16 vCPUs (AMD EPYC).", "r²SCAN relaxation (4 atoms, 9×9×9 k-mesh, spin-polarised, 5 steps): 12 s on 4 vCPUs (AMD EPYC).", "r²SCAN relaxation, 2 runs (spin-polarised): 11 s (4 atoms, 16×16×16 k-mesh, 4 steps) and 13 s (8 atoms, 500 k-points, 6 steps) on 16 vCPUs (AMD EPYC).", "r²SCAN single point with band energies (4 atoms, 16×16×16 k-mesh, bands at 145 k-points, spin-polarised): 26 s on 4 vCPUs (AMD EPYC).", "Together these used 24 vCPU-minutes."]}}